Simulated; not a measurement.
{"molecule": "MoO2Cl(NEt2)", "what": "The cross section and rate for the ionisation of chloro(diethylamido)dioxomolybdenum by electrons, with its polarisability, in the gas", "formula": "C4H10ClMoNO2", "ligands": {"NEt2": "diethylamido"}, "about": "Each species is calculated as one molecule in vacuum, in its lowest form found. Molecules are chosen to fill series, and some have never been made.", "series": ["The ions of MoO2ClX, in the gas"], "method": {"structure": "The lowest form found of the neutral, a singlet, from starts that the learned potential OrbMol-v2 proposed. It was relaxed in ωB97X-D3(BJ), in PySCF.", "cross_section": "The binary-encounter-Bethe (BEB) model of Kim and Rudd (Phys. Rev. A 50, 3954), a formula with no fitted constant, on the binding and kinetic energies of Hartree–Fock orbitals from PySCF 2.15.1. Those are in def2-TZVP. The level with the largest share (98%) of the orbital that ωB97X-D3(BJ)'s ion lacks is moved to ωB97M-V's vertical ionisation energy, as is any that lies above that, and the others keep Hartree–Fock's energies, which are often too deep. The rates depend strongly on those levels, so they're rougher than the peak. It's the total over all the ions that a collision gives, but leaves out excitation followed by autoionisation. Orbitals of like energies are listed together. Atoms beyond Ne have that basis uncontracted, and SBKJC core potentials, after Huo and Kim (Chem. Phys. Lett. 319, 576). Ionisation from those cores is left out.", "on_G₀W₀'s_levels": "The same sum, on ωB97X-D3(BJ)'s orbitals in that basis, with their binding energies from PySCF's G₀W₀ (density-fitted, by analytic continuation), and with no level moved. Each estimates a band of the photoelectron spectrum, without spin–orbit coupling, though beyond about 20 eV a real band often breaks up into satellites. Levels that DFT puts deeper than 40 eV only keep DFT's energies, and are marked so. A level's make-up is Löwdin's, in the free atoms' orbitals.", "dipole_and_polarisability": "ωB97M-V without its VV10 term, in PySCF, with all electrons in x2c-TZVPPall and diffuse functions. The polarisability is the electronic part alone, from the dipole in small static fields."}, "checks_against_measurements": ["On 1 measured peak cross section of a transition metal's compound, BEB on Hartree–Fock's levels is off by 0.30 Å² (2.0%), but that is too few to judge. BEB on G₀W₀'s levels is off by 9.7%.", "The rates, and the cross sections away from the peak, aren't checked.", "On 23 measured first photoelectron bands of transition metals' compounds (mostly closed shells), G₀W₀ is off by a mean of 0.25 eV (2.6%) and at most 0.7 eV, which passes the limit of 5% that was set beforehand. Their deeper levels aren't checked.", "On 16 measured polarisabilities (of hydrides, halides, three metallocenes and OsO4), ωB97M-V is off by a mean of 0.31 Å³ (3.6%), which passes the limit of 6% that was set beforehand, as do its trends. It had no case like this one, so this counts as unchecked."], "vertical_ionisation_energy_eV": {"ωB97M-V": 9.4, "PBE0-D3(BJ)": 9.22, "r²SCAN-D4": 9.07, "B2GP-PLYP-D3(BJ)": 9.33}, "Hartree–Fock_orbitals_[binding_eV,kinetic_eV,electrons]": [[10.7, 45.1, 2, "moved to the ionisation energy"], [12.6, 33.0, 2], [12.8, 42.0, 2], [13.0, 35.6, 2], [13.2, 58.2, 2], [13.8, 35.9, 2], [14.1, 32.6, 2], [14.6, 34.9, 2], [14.7, 41.3, 4], [15.0, 31.3, 2], [15.2, 38.2, 2], [15.3, 44.5, 2], [16.3, 36.2, 2], [16.3, 42.6, 2], [16.4, 49.9, 2], [17.0, 41.9, 4], [18.5, 30.9, 2], [19.0, 28.7, 2], [22.3, 38.1, 2], [24.2, 35.3, 2], [27.0, 39.7, 2], [28.8, 36.6, 2], [29.4, 15.8, 2], [33.6, 50.2, 2], [34.0, 81.0, 4], [55.3, 50.1, 6], [86.5, 33.1, 2], [306.6, 435.9, 8], [424.7, 601.9, 2], [560.3, 794.6, 4]], "BEB_cross_section_Å²": {"10 eV": 0.0719, "12 eV": 0.326, "15 eV": 1.38, "20 eV": 5.53, "30 eV": 12.3, "50 eV": 18.6, "70 eV": 20.4, "100 eV": 20.5, "200 eV": 16.9, "500 eV": 10.2, "1000 eV": 6.25}, "its_peak": {"eV": 84, "Å²": 20.7}, "BEB_rate_coefficient_for_Maxwellian_electrons_m³_per_s": {"kT = 2 eV": {"value": 2.6e-16, "with_the_methods'_highest_and_lowest_ionisation_energies": [2.6e-16, 2.9e-16]}, "kT = 3 eV": {"value": 2.5e-15, "with_the_methods'_highest_and_lowest_ionisation_energies": [2.5e-15, 2.6e-15]}, "kT = 5 eV": {"value": 2e-14, "with_the_methods'_highest_and_lowest_ionisation_energies": [2e-14, 2e-14]}, "kT = 10 eV": {"value": 1.2e-13, "with_the_methods'_highest_and_lowest_ionisation_energies": [1.2e-13, 1.2e-13]}}, "on_G₀W₀'s_levels": {"G₀W₀_levels_[binding_eV,kinetic_eV,electrons,make-up]": [[9.7, 47.4, 2, "51% N 2p"], [11.2, 53.7, 2, "69% O 2p, 29% Cl 3p"], [11.5, 42.7, 4, "50% Cl 3p, 41% O 2p"], [11.8, 40.4, 2, "32% Cl 3p, 24% O 2p"], [12.6, 39.2, 2, "29% O 2p, 29% Cl 3p"], [13.1, 45.7, 2, "33% O 2p, 21% C 2p"], [13.2, 32.6, 2, "45% C 2p, 40% H 1s"], [13.5, 36.7, 4, "36% C 2p, 21% H 1s"], [13.8, 44.4, 2, "33% O 2p, 23% C 2p"], [13.9, 41.4, 2, "37% C 2p, 21% O 2p"], [14.0, 57.6, 2, "53% O 2p, 30% Mo 4d"], [14.1, 30.9, 2, "57% C 2p, 32% H 1s"], [14.5, 45.1, 2, "35% O 2p, 24% Mo 4d"], [15.0, 33.5, 2, "55% C 2p, 20% H 1s"], [15.0, 42.6, 2, "29% C 2p, 24% O 2p"], [15.5, 32.2, 2, "55% C 2p"], [16.9, 31.3, 2, "50% C 2p, 22% N 2p"], [17.4, 28.7, 2, "52% C 2p, 21% H 1s"], [19.8, 39.0, 2, "30% H 1s, 25% C 2p"], [21.6, 36.3, 2, "36% C 2s, 30% H 1s"], [23.6, 40.8, 2, "43% C 2s, 26% H 1s"], [24.3, 16.1, 2, "91% Cl 3s"], [25.2, 37.7, 2, "58% C 2s, 24% H 1s"], [27.8, 82.2, 4, "76% O 2s"], [28.5, 51.3, 2, "36% N 2s, 25% C 2s"], [48.5, 49.9, 6, "95% Mo 4p", "DFT's"], [75.4, 33.1, 2, "95% Mo 4s", "DFT's"], [280.6, 435.5, 8, "99% C 1s", "DFT's"], [393.4, 601.4, 2, "100% N 1s", "DFT's"], [523.6, 793.8, 4, "100% O 1s", "DFT's"]], "BEB_cross_section_Å²": {"10 eV": 0.0344, "12 eV": 0.416, "15 eV": 2.5, "20 eV": 7.79, "30 eV": 15.6, "50 eV": 22.3, "70 eV": 24.1, "100 eV": 23.8, "200 eV": 19.4, "500 eV": 11.6, "1000 eV": 7.05}, "its_peak": {"eV": 80, "Å²": 24.2}, "BEB_rate_coefficient_for_Maxwellian_electrons_m³_per_s": {"kT = 2 eV": 3.8e-16, "kT = 3 eV": 3.6e-15, "kT = 5 eV": 2.7e-14, "kT = 10 eV": 1.5e-13}, "agreement": "Its first level, at 9.68 eV, is 3% above ωB97M-V's vertical ionisation energy. Its peak is 17% above that on Hartree–Fock's levels, and its rate at kT = 3 eV is 47% above theirs."}, "in_ωB97M-V": {"dipole_moment_D": 5.08, "mean_polarisability_Å³": 17.6}, "atoms_in_ωB97X-D3(BJ)_Å": "Mo 0.000 0.000 0.000; O 0.090 1.276 1.081; O 1.520 -0.536 -0.464; Cl -1.238 0.589 -1.824; C -3.294 -1.290 1.422; C -1.860 -1.236 1.939; N -0.882 -1.430 0.861; C -0.557 -2.824 0.524; C 0.514 -3.401 1.443; H -3.513 -2.255 0.941; H -4.005 -1.156 2.253; H -3.469 -0.493 0.683; H -1.691 -2.009 2.709; H -1.663 -0.262 2.413; H -0.221 -2.867 -0.523; H -1.488 -3.413 0.575; H 0.200 -3.366 2.498; H 0.716 -4.452 1.183; H 1.450 -2.831 1.339", "run_times": ["ωB97X-D3(BJ) relaxations of a neutral species, with its vibrations, and its single points in four functionals and with spin–orbit coupling, and its ions at that structure, its Hartree–Fock orbitals and its dipole in small fields, in PySCF (19 atoms): 1,823 s on 8 vCPUs (AMD EPYC).", "ωB97X-D3(BJ) single points of a neutral and its cation, with the neutral's Hartree–Fock orbitals and G0W0 levels, in PySCF (19 atoms): 273 s on 8 vCPUs (AMD EPYC)."]}